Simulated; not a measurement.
{"material": "amorphous SiO₂/largely crystalline HfO₂ with an oxide layer of Tc, at 10.9×10¹⁴ cations/cm²", "family": "thinner and thicker dipole layers between amorphous silica and largely crystalline hafnia", "design": {"dopant": "Tc", "codopant": null, "share": 50, "cations": 12}, "added_cations_1e14_per_cm2": {"Tc": 10.88}, "method": "Learned potentials made this structure. NEP89 quenched the two films, and PET-MAD relaxed them, and then, with every mass set to 25 u, melted the middle of the stack at 5000 K, held it at 3200 K for 4.5 ps, cooled it to 1400 K in 9 ps and then to 100 K, and relaxed it. r²SCAN at 500 eV (PAW, Γ point, dipole correction) then relaxed it for up to 12 steps, towards 0.12 eV/Å. Atoms tagged 0 stayed where the potentials put them, and those tagged 2 moved as one body. The undoped stacks' and crystalline oxides' values were calculated beforehand in the DFT code, with the same PAW files. A threshold shift is the vacuum step of a blank, which is the same stack with a layer of HfO₂, less this stack's. In trials with Tc alone, at eight cations a cell, no chain of bonds joined the silica to the hafnia in 8 of 11 cells. The shift of such a cell is that of two separate faces with the oxide between them, and not of a bonded gate stack. The blank's layer has as many cations as this one. What HSE06 adds to the blank is taken from a blank with eight. No cell was tested for whether bonds still join the silica to the hafnia.", "check_against_measurements": "At this dose the method failed its check. With La, Al and Y, mean shifts from the blank were 0.37 V off, where predicting no shift gives 0.29, though the three came out in the measured order. From the stack with no layer, which wasn't the check's zero, they were 0.20 V off. The measured values were interpolated or scaled from other doses, and the other elements and quantities are unchecked at this one. No measured shift was compared for Tc.", "limits": "There is no silicon channel, gate metal or fixed charge, and the layer was put at the interface by hand. The potentials have no explicit long-range electrostatics. PET-MAD's energies favour large dipoles more than r²SCAN's do, so it probably exaggerates differences between layers. The slab's free faces can set its gap. The melt's height is fixed by an assumed volume for each oxide, which the added thickness mostly repeats.", "note": "This is one small glass. Its step scatters from glass to glass by 0.6 to 1.2 V, depending on the layer, so only the mean of many is a prediction. A state's shares are as the DFT code divides it among the atoms, and another division would give other shares.", "zero_of_the_shifts": "The blank only adds HfO₂ to HfO₂, which should shift nothing, yet its vacuum step lies 0.41 ± 0.05 V from that of the stack with no layer, for an unknown cause. So the zero of these shifts is unsure by about that much, and those from the blank were mostly more negative than the measured ones.", "left_out_of_the_mean_because": "the gap was under 0.2 eV", "r2SCAN": {"vacuum_step_hafnia_less_silica_eV": -0.993, "slab_gap_eV": 0.022, "highest_filled_state_shares": {"O": 0.94, "Si": 0.05, "Hf": 0.0, "Tc": 0.02}, "lowest_empty_state_shares": {"O": 0.5, "Si": 0.03, "Hf": 0.0, "Tc": 0.48}, "threshold_shift_V": -0.36, "largest_force_left_eV_per_angstrom": 0.399, "dopants": {"Tc": {"effective_coordination_number": 3.88, "oxygen_bond_angstrom": 1.726, "share_of_its_oxygens_on_Si": 0.14, "share_of_its_oxygens_on_Hf": 0.27}}, "Si_O_Si_bridges": 44, "oxygens_on_one_Si": 8, "O_O_bonds": 0}, "structure_from_the_learned_potentials": {"cell_angstrom": [10.5, 10.5, 35.0], "elements": "O O O O Si Si O Si Si Si Si O O Si O O O O Si O O O Si O O O Si Si O Si Si Si Si O O O O Si O O O Si O Si O O O O Si O O O O O O Si Si O Si O O O O O Si O O O O Si O O Hf O O O O O O O O O O O O O O Hf O Hf O Hf O O Hf O O O O O Hf Hf O Hf O O O O O Hf O Hf Hf Hf O Hf O Hf O Hf O O O O O O Hf Hf Hf O Hf O O O Hf Hf Hf O O O O Hf Hf O O O O Tc O Tc O O O O O Tc O Tc O O Tc O Tc O O O O O O O O Tc O O O O Tc O O O Tc Tc O O O O Tc O O Tc O O O O O O O O", "tags": "111001101011111101001001001001000101011101111011100000110100111010100101112111121122211222112212121121212222222112221212121211122212112121121112111111111111111111111111111111111111111111111111111111", "positions_angstrom": [[1.444, 3.24, 10.395], [0.335, 6.093, 13.376], [1.898, 4.125, 12.814], [1.158, 9.436, 7.138], [10.282, 9.322, 7.945], [6.847, 5.835, 12.206], [3.621, 0.068, 12.532], [3.871, 9.848, 6.453], [1.07, 3.015, 11.964], [7.702, 5.45, 6.404], [3.828, 0.205, 9.336], [4.18, 6.715, 10.679], [1.279, 5.805, 10.881], [9.299, 0.004, 18.604], [4.829, 8.326, 12.622], [9.999, 3.319, 12.153], [6.388, 6.367, 6.205], [9.041, 10.217, 11.659], [8.786, 3.986, 8.797], [4.925, 8.612, 6.283], [10.228, 4.673, 9.028], [4.45, 1.598, 8.774], [5.206, 7.167, 6.966], [0.103, 9.903, 19.332], [5.641, 7.363, 8.531], [8.546, 9.056, 5.365], [4.276, 6.871, 12.289], [4.771, 2.083, 7.261], [7.656, 3.997, 5.67], [1.179, 4.682, 9.694], [1.164, 9.407, 5.527], [3.706, 4.853, 7.861], [9.131, 0.048, 5.768], [4.889, 4.893, 8.987], [3.899, 6.18, 6.925], [7.308, 0.608, 9.857], [9.299, 10.493, 7.397], [8.434, 3.301, 11.766], [6.403, 10.318, 12.302], [5.364, 5.784, 12.849], [9.624, 7.906, 7.484], [10.218, 9.268, 11.133], [2.835, 6.603, 12.935], [7.6, 0.503, 11.394], [4.747, 9.808, 10.326], [0.422, 7.996, 5.119], [1.143, 9.566, 11.86], [6.709, 6.076, 10.609], [5.391, 6.27, 9.687], [3.931, 3.467, 7.029], [6.352, 2.299, 7.129], [4.395, 0.877, 6.218], [0.125, 0.099, 5.061], [2.744, 9.601, 5.268], [5.027, 2.998, 15.783], [2.206, 0.291, 11.775], [9.46, 7.758, 5.849], [9.837, 7.748, 11.655], [7.792, 2.586, 6.475], [8.871, 6.288, 5.628], [7.757, 4.566, 12.518], [7.758, 1.935, 12.188], [7.614, 7.124, 12.868], [8.246, 1.367, 5.486], [4.937, 9.79, 11.943], [8.867, 2.793, 7.686], [1.466, 1.556, 12.446], [2.251, 5.004, 8.56], [7.91, 5.144, 8.01], [1.615, 5.677, 12.462], [3.472, 9.816, 8.041], [10.44, 9.32, 9.541], [1.999, 2.046, 24.585], [3.201, 0.332, 24.645], [1.471, 9.397, 29.936], [1.228, 6.088, 19.505], [3.245, 5.981, 26.32], [2.354, 0.48, 20.135], [4.11, 2.587, 23.974], [6.714, 5.899, 29.939], [0.258, 9.357, 26.101], [1.071, 5.679, 22.695], [1.786, 7.647, 28.119], [9.529, 9.402, 29.886], [9.525, 5.906, 29.894], [4.555, 10.453, 22.103], [5.674, 5.481, 25.544], [5.566, 0.65, 29.507], [4.316, 4.157, 27.926], [8.158, 5.903, 28.417], [1.836, 4.095, 24.926], [4.322, 7.61, 25.689], [4.316, 0.65, 27.921], [7.042, 4.152, 28.123], [4.15, 8.561, 22.413], [7.041, 0.651, 28.123], [2.92, 8.977, 26.319], [4.272, 5.909, 29.884], [1.791, 2.896, 22.673], [5.854, 3.342, 18.336], [5.57, 4.151, 29.511], [4.785, 0.976, 25.824], [7.04, 7.651, 28.125], [4.045, 4.243, 25.607], [1.789, 0.65, 28.119], [9.568, 0.651, 27.933], [9.528, 2.401, 29.888], [6.715, 9.401, 29.939], [1.786, 4.153, 28.113], [2.904, 9.399, 28.403], [4.273, 9.402, 29.876], [9.726, 0.749, 25.84], [5.282, 1.671, 22.657], [0.323, 0.649, 29.514], [9.567, 4.153, 27.934], [5.566, 7.65, 29.511], [0.506, 2.295, 26.065], [0.324, 4.15, 29.514], [0.482, 6.207, 25.883], [0.321, 7.648, 29.517], [9.066, 4.022, 24.504], [1.47, 5.896, 29.937], [3.188, 2.343, 26.324], [1.471, 2.403, 29.93], [4.942, 0.775, 18.716], [0.098, 8.069, 23.882], [7.225, 4.146, 25.655], [2.906, 5.901, 28.406], [8.156, 9.401, 28.415], [4.273, 2.402, 29.875], [10.464, 4.32, 25.916], [6.715, 2.401, 29.935], [5.456, 8.502, 18.318], [5.488, 9.412, 26.01], [8.158, 2.401, 28.413], [9.651, 7.599, 25.851], [2.905, 2.402, 28.401], [8.32, 2.385, 26.364], [7.274, 1.847, 21.869], [9.568, 7.648, 27.933], [0.664, 0.537, 24.276], [1.742, 9.333, 24.701], [6.925, 9.302, 24.601], [4.315, 7.649, 27.923], [2.498, 0.558, 10.2], [2.017, 9.489, 22.279], [7.463, 6.966, 19.224], [8.316, 2.731, 23.012], [10.184, 2.23, 15.654], [1.084, 10.237, 20.94], [8.058, 9.402, 22.642], [10.401, 3.888, 17.527], [2.508, 8.169, 18.377], [5.672, 2.835, 26.032], [7.281, 7.551, 16.423], [2.746, 6.805, 19.335], [5.533, 8.048, 23.812], [6.695, 8.44, 19.423], [3.435, 7.44, 20.907], [7.932, 9.789, 19.173], [9.923, 0.59, 15.429], [8.841, 5.936, 14.846], [4.624, 2.378, 19.106], [3.832, 5.787, 18.536], [6.804, 3.557, 23.614], [9.605, 6.613, 17.446], [2.972, 4.733, 21.082], [0.843, 10.442, 14.811], [6.169, 0.681, 24.238], [7.124, 1.546, 16.807], [8.784, 4.376, 19.639], [9.923, 3.307, 19.028], [3.078, 7.917, 24.028], [9.173, 1.599, 18.895], [3.729, 5.182, 23.597], [10.304, 8.636, 21.395], [6.624, 3.072, 16.286], [8.636, 6.647, 21.993], [9.448, 10.223, 17.024], [9.457, 3.449, 22.043], [2.358, 4.603, 22.652], [8.29, 6.211, 16.493], [3.127, 2.797, 18.486], [5.984, 8.418, 20.986], [0.158, 0.936, 21.616], [0.773, 3.229, 20.013], [9.386, 7.217, 13.391], [7.516, 3.339, 14.893], [8.252, 9.607, 26.158], [9.213, 8.062, 22.658], [4.704, 2.574, 20.873], [7.432, 4.755, 17.059], [8.84, 1.38, 23.975], [9.616, 8.502, 14.382], [8.674, 0.44, 14.325], [8.394, 5.758, 26.357], [8.239, 7.672, 24.388], [8.179, 3.541, 10.19]]}, "structure_after_r2SCAN": {"cell_angstrom": [10.5, 10.5, 35.0], "elements": "O O O O Si Si O Si Si Si Si O O Si O O O O Si O O O Si O O O Si Si O Si Si Si Si O O O O Si O O O Si O Si O O O O Si O O O O O O Si Si O Si O O O O O Si O O O O Si O O Hf O O O O O O O O O O O O O O Hf O Hf O Hf O O Hf O O O O O Hf Hf O Hf O O O O O Hf O Hf Hf Hf O Hf O Hf O Hf O O O O O O Hf Hf Hf O Hf O O O Hf Hf Hf O O O O Hf Hf O O O O Tc O Tc O O O O O Tc O Tc O O Tc O Tc O O O O O O O O Tc O O O O Tc O O O Tc Tc O O O O Tc O O Tc O O O O O O O O", "tags": "111001101011111101001001001001000101011101111011100000110100111010100101112111121122211222112212121121212222222112221212121211122212112121121112111111111111111111111111111111111111111111111111111111", "positions_angstrom": [[1.488, 3.32, 10.476], [0.238, 6.316, 13.416], [1.714, 4.231, 12.924], [1.158, 9.436, 7.138], [10.282, 9.322, 7.945], [6.812, 5.844, 12.274], [3.62, 0.098, 12.538], [3.871, 9.848, 6.453], [1.029, 3.068, 12.016], [7.702, 5.45, 6.404], [3.817, 0.214, 9.329], [4.15, 6.72, 10.681], [1.195, 5.86, 10.912], [9.202, 1.356, 19.497], [4.8, 8.335, 12.618], [9.937, 3.269, 12.138], [6.388, 6.367, 6.205], [9.06, 10.387, 11.64], [8.786, 3.986, 8.797], [4.925, 8.612, 6.283], [10.232, 4.648, 9.053], [4.45, 1.598, 8.774], [5.206, 7.167, 6.966], [0.07, 11.402, 20.186], [5.641, 7.363, 8.531], [8.546, 9.056, 5.365], [4.227, 6.884, 12.291], [4.771, 2.083, 7.261], [7.656, 3.997, 5.67], [1.182, 4.723, 9.717], [1.164, 9.407, 5.527], [3.706, 4.853, 7.861], [9.131, 0.048, 5.768], [4.887, 4.906, 9.001], [3.899, 6.18, 6.925], [7.262, 0.62, 9.873], [9.299, 10.493, 7.397], [8.371, 3.316, 11.768], [6.402, 10.29, 12.3], [5.312, 5.811, 12.877], [9.624, 7.906, 7.484], [10.204, 9.395, 11.116], [2.77, 6.658, 12.93], [7.558, 0.552, 11.42], [4.738, 9.829, 10.332], [0.422, 7.996, 5.119], [1.115, 9.646, 11.878], [6.686, 6.137, 10.68], [5.382, 6.288, 9.706], [3.931, 3.467, 7.029], [6.352, 2.299, 7.129], [4.395, 0.877, 6.218], [0.125, 0.099, 5.061], [2.744, 9.601, 5.268], [4.654, 4.351, 16.888], [2.21, 0.354, 11.784], [9.46, 7.758, 5.849], [9.687, 7.906, 11.64], [7.792, 2.586, 6.475], [8.871, 6.288, 5.628], [7.701, 4.554, 12.562], [7.657, 1.973, 12.218], [7.608, 7.072, 13.05], [8.246, 1.367, 5.486], [4.918, 9.796, 11.945], [8.867, 2.793, 7.686], [1.512, 1.626, 12.483], [2.251, 5.004, 8.56], [7.91, 5.144, 8.01], [1.505, 5.772, 12.505], [3.472, 9.816, 8.041], [10.444, 9.371, 9.54], [1.97, 3.352, 25.515], [3.188, 1.637, 25.613], [1.449, 10.715, 30.871], [1.048, 7.56, 20.669], [3.204, 7.312, 27.249], [2.39, 1.925, 21.056], [4.069, 3.908, 24.925], [6.691, 7.217, 30.873], [0.232, 10.652, 27.052], [0.984, 6.968, 23.646], [1.763, 8.965, 29.054], [9.506, 10.72, 30.821], [9.503, 7.224, 30.828], [4.591, 11.87, 23.062], [5.617, 6.81, 26.454], [5.544, 1.967, 30.442], [4.293, 5.474, 28.861], [8.135, 7.22, 29.352], [1.785, 5.399, 25.859], [4.306, 8.905, 26.608], [4.293, 1.967, 28.856], [7.019, 5.469, 29.058], [4.164, 9.957, 23.366], [7.018, 1.968, 29.057], [2.893, 10.29, 27.264], [4.249, 7.227, 30.819], [1.728, 4.193, 23.621], [6.031, 4.496, 19.179], [5.547, 5.469, 30.445], [4.758, 2.293, 26.786], [7.017, 8.969, 29.06], [3.984, 5.558, 26.541], [1.766, 1.967, 29.054], [9.546, 1.968, 28.867], [9.505, 3.718, 30.822], [6.692, 10.719, 30.874], [1.764, 5.471, 29.048], [2.881, 10.716, 29.338], [4.25, 10.72, 30.811], [9.706, 2.057, 26.774], [5.347, 3.073, 23.662], [0.301, 1.967, 30.448], [9.545, 5.471, 28.868], [5.543, 8.968, 30.446], [0.472, 3.606, 26.994], [0.301, 5.468, 30.449], [0.448, 7.496, 26.828], [0.299, 8.966, 30.452], [9.002, 5.346, 25.363], [1.448, 7.213, 30.872], [3.157, 3.658, 27.259], [1.448, 3.72, 30.865], [5.172, 1.978, 19.977], [0.084, 9.393, 24.786], [7.156, 5.458, 26.553], [2.884, 7.218, 29.34], [8.133, 10.719, 29.35], [4.251, 3.719, 30.81], [10.404, 5.617, 26.857], [6.692, 3.718, 30.869], [5.565, 9.902, 19.018], [5.468, 10.708, 26.958], [8.136, 3.718, 29.348], [9.631, 8.895, 26.776], [2.882, 3.72, 29.336], [8.316, 3.733, 27.277], [7.323, 3.211, 22.785], [9.546, 8.965, 28.868], [0.657, 1.824, 25.21], [1.709, 10.642, 25.652], [6.904, 10.633, 25.548], [4.293, 8.967, 28.858], [2.496, 0.588, 10.206], [2.037, 10.81, 23.097], [7.49, 8.379, 20.071], [8.377, 4.08, 23.921], [9.554, 3.031, 15.994], [1.125, 11.615, 21.786], [8.0, 10.758, 23.582], [10.318, 5.073, 18.082], [2.327, 9.825, 19.874], [5.632, 4.16, 26.977], [7.183, 8.456, 16.645], [2.576, 8.257, 20.5], [5.521, 9.391, 24.736], [6.661, 9.813, 20.266], [3.446, 8.596, 22.055], [7.895, 11.172, 20.218], [9.409, 1.361, 16.161], [9.015, 6.816, 15.363], [4.836, 3.626, 20.117], [3.536, 7.365, 19.433], [6.757, 4.8, 24.554], [9.468, 7.845, 17.935], [2.849, 6.007, 21.997], [0.317, 11.13, 15.612], [6.169, 2.017, 25.222], [6.844, 2.75, 17.268], [8.868, 5.772, 20.3], [9.89, 4.614, 19.649], [3.068, 9.278, 24.955], [9.006, 2.969, 19.587], [3.653, 6.502, 24.53], [10.243, 10.052, 22.295], [6.32, 4.325, 16.977], [8.62, 8.039, 22.901], [9.182, 11.376, 17.941], [9.512, 4.744, 22.894], [2.282, 5.908, 23.587], [8.297, 7.239, 16.912], [3.342, 3.945, 19.442], [5.844, 9.772, 21.779], [0.217, 2.268, 22.557], [0.774, 4.463, 20.573], [9.351, 7.509, 13.417], [6.834, 4.706, 15.425], [8.228, 10.939, 27.094], [9.195, 9.452, 23.571], [4.886, 4.064, 21.826], [7.452, 5.845, 17.653], [8.902, 2.719, 24.86], [9.571, 9.014, 14.027], [8.133, 0.787, 15.226], [8.376, 7.047, 27.263], [8.217, 9.002, 25.304], [8.146, 3.561, 10.19]]}, "run_times": ["melt and quench of 2 cells with the learned potential PET-MAD, 64 runs (198 atoms): 2,517 to 8,341 s each on 4 vCPUs (AMD EPYC, Intel Xeon).", "r²SCAN relaxation, 91 runs (198 atoms): 390 to 1,770 s each on 16 vCPUs (AMD EPYC, Intel Xeon).", "HSE06 single point (198 atoms): 1,706 s on 16 vCPUs (AMD EPYC).", "r²SCAN relaxation, 2 runs (198 atoms): 1,779 to 1,845 s each on 16 vCPUs (AMD EPYC, Intel Xeon)."]}